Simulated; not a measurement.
{"formula": "Ta2Nb2In", "space_group": "C2/m", "property": "optical response and colour of a metal", "method": {"name": "r²SCAN", "program": "dft", "known_error": "In our tests on 21 metals, its reflectance near 633 nm missed the measured one by 4 percentage points in the median, but by 19 to 28 in copper, TiN and AuAl₂, and in an earlier test by 38 in VN."}, "notes": ["The spectrum is that of independent particles, without local fields or spin–orbit coupling. The free electrons' damping isn't calculated, but taken as 0.1 eV. The transitions between bands are smeared by 0.1 eV, and their lifetimes, which would smooth peaks and dips, are left out.", "A reflectance is a flat surface's at normal incidence, and the colour is that of its mirror reflection in daylight. They and ε are means over polarisations. The film is free-standing and has that mean ε, and the sunlight is AM1.5G. The sphere is far smaller than the wavelength, and a value for a range is a mean over photon energy.", "The lowest plasmon is taken as the first energy at which ε₁ rises through zero with an ε₂ under 2, or under 5 if that zero is sharp. The strongest peak of energy loss can lie far higher. Over 8 eV ε₁ often grazes zero, so the plasmon can be many eV wide, and another zero could have counted. Its energy hasn't been tested against measurement."], "structure": {"cell": {"a": 13.751, "b": 4.732, "c": 2.894, "beta": 95.12}, "sites": [["Ta", "4i", 0.2088, 0, 0.7981], ["Nb", "4i", 0.396, 0, 0.5674], ["In", "2a", 0, 0, 0]], "relaxed_in": "r²SCAN", "starting_structure": "a calculated one from the Alexandria database"}, "values": {"unscreened_plasma_energy_of_free_electrons_eV": 3.47, "least_unscreened_plasma_energy_over_polarisations_eV": 3.33, "polarisation_of_plasmon_and_onset": "in the direction in which the crystal conducts best", "lowest_plasmon_eV": 19.59, "interband_onset_eV": null, "reflectance_percent": {"450 nm": 53, "550 nm": 56, "633 nm": 58, "650 nm": 58}, "permittivity_at_633_nm": {"ε1": 0.87, "ε2": 27}, "interband_ε2": {"0.5 eV": 83, "0.75 eV": 62, "1 eV": 49, "1.25 eV": 36, "1.5 eV": 30, "2 eV": 26, "3 eV": 18, "5 eV": 14}, "colour_CIELAB": {"L*": 80, "a*": 0, "b*": 3, "C*": 3}, "sunlight_absorbed_by_an_opaque_piece_percent": 40, "daylight_through_a_10_nm_film_percent": 18, "width_of_hyperbolic_range_eV": 0.0, "absorption_of_a_small_sphere_in_water_um2_per_um3": {"400 to 700 nm": 12, "700 to 1350 nm": 4.2}, "mean_interband_ε2_from_800_to_2500_nm": 50}, "ground_state": {"method": "r²SCAN", "program": "dft", "energy_above_hull_meV_per_atom": 48, "magnetic_order": "none"}, "notes_on_the_results": {"notes": ["The free electrons' plasma energy is 3.47 eV (3.7 along c, 3.3 along b and 3.3 perpendicular to the bc plane). The plasmon is given for light polarised in the direction in which the crystal conducts best. That polarisation's ε₁ first rises through zero at 1.20 eV, but with an ε₂ of 31 that is too damped to count as a plasmon. The lowest zero that is sharp, or has little loss, is the plasmon at 19.59 eV.", "For light polarised in the direction in which the crystal conducts best, the ε₂ of the transitions between bands is already over 1 at 0.3 eV, the lowest energy that is looked at, so no onset is given. A clear window, in which it stays under 1 just above the plasmon, is looked for only where the plasmon lies under 5 eV.", "At 633 nm, by axis, ε is −2.3 + 31i at 20° from a, 0.48 + 24i along b and 4.4 + 25i at 15° from c. Depending on the polarisation, the reflectance runs from 55 to 62%, a contrast of 7 points.", "The absorption of a small sphere of it in water has no strong, clear peak between 0.5 and 5 eV, but rises to 39 μm² per μm³ by 5 eV. The sphere's plasmon needs ε₁ near −3.5 and a small ε₂.", "From 1.85 eV to 3.87 eV, ε₁ is negative for one polarisation and positive for another, and that is the widest of several such stretches. But to count as hyperbolic it has to be larger in size than ε₂ in both, and no such range is 0.05 eV wide. Within that stretch it comes nearest at 2.24 eV, where ε is −3.8 + 24i at 18° from a and 5.8 + 25i at 13° from c."]}, "run_times": {"this_property": ["r²SCAN single point with independent-particle optics (5 atoms, 675 k-points, 81 bands, k·p interpolation between the k-points): 78 s on 4 vCPUs (AMD EPYC)."]}}